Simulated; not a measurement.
{"formula": "TiNbSi2As2", "space_group": "P4mm", "property": "orbital make-up of the electronic states", "method": {"name": "r²SCAN, with Löwdin's projections of the states", "program": "our DFT code", "known_error": "In our tests on 61 crystals, our DFT code and VASP agreed within 0.05 eV on a centre and 1 point on a share nine times in ten, but another choice of orbitals often changes a share by 10 to 60% of itself, and typically moves a centre by 0.1 eV, or by 0.3 for an early metal's d and 0.7 for a metal's p."}, "notes": ["Our DFT code projects the states on free atoms' orbitals, made orthogonal by Löwdin's method, and our own script averages over energy, so counts and shares are approximate.", "A shell's centre is the mean energy of the middle 80% of its filled states, over all its element's atoms, and its marks are the means around their 10% and 90% points. Its count includes its share of the bonds, so a formally empty shell has one too.", "Energies are from the Fermi level, and states are counted down to −17 eV. A shell may have gaps between its marks, so its centre is a mean and needn't be a level. Weight in a distant band can pull a mark far out, and the centre too.", "Densities of states are of both spins, and are converged to about 5%, except beside narrow peaks and in dips. Those at the Fermi level are averaged over about 0.1 eV, so beside a steep edge they take in its tail.", "The rest of the states lies in shells that aren't named, such as most elements' outer s, or in no orbital, as between the atoms. Most metals' empty p shells aren't projected on, so their neighbours' counts and shares take in part of that weight."], "structure": {"cell": {"a": 3.483, "c": 7.88}, "sites": [["Ti", "1a", 0, 0, 0], ["Nb", "1b", 0.5, 0.5, 0.485], ["Si", "2c", 0.5, 0, 0.7444], ["As", "1a", 0, 0, 0.3481], ["As", "1b", 0.5, 0.5, 0.1229]], "relaxed_in": "r²SCAN", "starting_structure": "a calculated one from the Open Quantum Materials Database"}, "values": {"filled_shells": {"Ti 3d": {"electrons_per_atom": 3.0, "centre_eV": -1.98, "lower_mark_eV": -6.3, "upper_mark_eV": -0.5}, "Nb 4d": {"electrons_per_atom": 4.4, "centre_eV": -2.84, "lower_mark_eV": -7.7, "upper_mark_eV": -0.8}, "Si 3p": {"electrons_per_atom": 2.8, "centre_eV": null, "lower_mark_eV": null, "upper_mark_eV": -1.4}, "As 4s": {"electrons_per_atom": 1.6, "centre_eV": -11.03, "lower_mark_eV": -12.8, "upper_mark_eV": -7.0}, "As 4p": {"electrons_per_atom": 3.5, "centre_eV": -3.28, "lower_mark_eV": -6.3, "upper_mark_eV": -1.2}}, "states_at_the_fermi_level_per_eV_per_atom": 0.31, "mean_states_per_eV_per_atom_in_ranges_from_the_fermi_level": {"−1.5 to 0 eV": 0.45, "−0.3 to 0 eV": 0.3, "0 to 0.3 eV": 0.27, "0 to 1.5 eV": 0.27}, "shares_at_the_fermi_level_percent": {"Ti 3d": 34, "Nb 4d": 28, "As 4p": 18, "Si 3p": 11, "As 4s": 2, "the rest": 7}, "states_at_the_fermi_level_per_eV_per_atom_of_its_element": {"Ti 3d": 0.63, "Nb 4d": 0.53, "Si 3p": 0.1, "As 4s": 0.02, "As 4p": 0.16}}, "ground_state": {"method": "r²SCAN", "program": "our DFT code", "energy_above_hull_meV_per_atom": 16, "magnetic_order": "none"}, "notes_on_the_results": {"notes": ["Part of Si 3p lies far down, among the s bands, which pull its lower mark down to −9.5 eV, and can pull its centre too, which comes out at −4.13 eV, so neither is given as a value.", "Within 1.5 eV of the Fermi level the density of states, per eV and atom and averaged over about 0.1 eV, is highest (0.83) at the lower end of that range. Within 1.5 eV of the Fermi level it is lowest (0.21) at +0.65 eV."]}, "run_times": {"this_property": ["Our DFT code, r²SCAN single point with density of states (6 atoms, 500 k-points, 3,249-point k-mesh for the density of states): 51 s on 4 vCPUs (AMD EPYC)."]}}